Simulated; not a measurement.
{"formula": "Mg2Ti3O8", "space_group": "C2/m", "property": "surface energy and band edges", "of": {"face": "(1 0 0)", "termination": "Mg, with 4 O at 1.09 Å beneath it as cut"}, "method": {"name": "r²SCAN on a slab, with HSE06 for the band edges that are marked so", "program": "dft", "known_error": "In our tests on ten faces, ionisation energies were on average 0.4 eV off in HSE06 and 0.8 in r²SCAN, and up to 1.1 and 1.7 too low (MgO), and seven faces' affinities 0.3 and 0.4 eV off on average, and up to 0.9 and 1.2; the surface energy is untested."}, "notes": ["The cut breaks 20.5 Mg–O (2.22 to 2.23 Å) bonds per nm², for the two new faces together.", "The slab is bare and stoichiometric. A learned potential (PET-OMat) chose its cut and starting positions, from which r²SCAN relaxed it, with its middle held. A reconstruction may have been missed.", "The remaining notes are on the crystal's structure and ground state.", "The gap in r²SCAN is typically 20 to 30% too narrow, by our tests."], "values": {"surface_energy_J_per_m2": 0.87, "ionisation_energy_eV": 5.93, "electron_affinity_eV": 2.99, "ionisation_energy_hse06_eV": 6.68, "electron_affinity_hse06_eV": 2.57, "gap_at_face_eV": 2.94, "tensile_surface_stress_averaged_over_directions_N_per_m": -3.0, "outer_atoms_move_out_from_slab_middle_A": {"Mg": -0.69}}, "structure": {"cell": {"a": 10.329, "b": 5.924, "c": 4.931, "beta": 110.89}, "sites": [["Mg", "4i", 0.2763, 0, 0.8487], ["Ti", "2a", 0, 0, 0], ["Ti", "4h", 0, 0.267, 0.5], ["O", "4i", 0.1077, 0, 0.4168], ["O", "4i", 0.3946, 0, 0.5806], ["O", "8j", 0.1152, 0.2255, 0.9042]], "relaxed_in": "r²SCAN", "starting_structure": "a calculated one from the Alexandria database", "slab": {"atoms": 65, "thickness_A": 24.1, "surface_cell": {"a": 4.93, "b": 5.92, "gamma": 90.0}}}, "ground_state": {"method": "r²SCAN", "program": "dft", "energy_above_hull_meV_per_atom": 62, "magnetic_order": "none"}, "notes_on_the_results": {"notes": ["The remaining notes are on the crystal's structure and ground state.", "Another structure of this formula, one from the Materials Project in space group P6_3mc, lies 14 meV per atom below the crystal."]}, "run_times": {"this_property": ["The learned potential PET-OMat, first guess at the structure, which DFT may not use (13 atoms): 12 s on 4 vCPUs (Intel Xeon).", "The learned potential PET-OMat, screening and relaxations of candidate slabs, 3 runs (at most 128 atoms): from 87 s (1 face) to 7.7 min (15 faces) on 16 vCPUs (AMD EPYC), summing to 11 min.", "r²SCAN relaxation in a fixed cell, 6 runs (cell with vacuum): from 17 s (39 atoms, 12 k-points, 5 steps) to 28 s (52 atoms, 12 k-points, 6 steps) on 16 vCPUs, summing to 2.2 min.", "r²SCAN single point, 8 runs (cell with vacuum): from 12 s (52 atoms, 4 k-points) to 27 s (65 atoms, 20 k-points) on 16 vCPUs, summing to 2.5 min.", "r²SCAN single point, 4 runs: from 7 s (13 atoms, 100 k-points) to 23 s (39 atoms, 9 k-points, cell with vacuum) on 4 vCPUs (Intel Xeon), summing to 55 s.", "r²SCAN single point with band energies, 3 runs (cell with vacuum): from 50 s (65 atoms, 20 k-points, bands at 28 k-points) to 73 s (78 atoms, 12 k-points, bands at 20 k-points) on 16 vCPUs (Intel Xeon), summing to 3.0 min.", "r²SCAN single point with band energies, 2 runs (13 atoms, bands at 1 k-point): 7 s (64 k-points) and 8 s (60 k-points) on 4 vCPUs (Intel Xeon).", "HSE06 single point with band energies (13 atoms, 64 k-points, bands at 3 k-points): 17 s on 16 vCPUs (AMD EPYC).", "HSE06 single point, 3 runs (cell with vacuum): from 35 s (39 atoms, 9 k-points) to 83 s (52 atoms, 4 k-points) on 16 vCPUs, summing to 2.7 min.", "Together these used 5.9 vCPU-hours.", "These runs were for 3 cuts of its faces together."]}}